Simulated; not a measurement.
{"material": "amorphous SiO₂/largely crystalline HfO₂ with an oxide layer of 75% Al and 25% Gd", "family": "dipole layers between amorphous silica and largely crystalline hafnia", "design": {"dopant": "Al", "codopant": "Gd", "share": 25}, "added_cations_1e14_per_cm2": {"Al": 5.44, "Gd": 1.81}, "method": "Learned potentials made this structure. NEP89 quenched the two films, and PET-MAD relaxed them, and then, with every mass set to 25 u, melted the middle of the stack at 5000 K, held it at 3200 K for 4.5 ps, cooled it to 1400 K in 9 ps and then to 100 K, and relaxed it. r²SCAN in VASP at 420 eV (PAW, Γ point, dipole correction) then relaxed it for up to 12 steps, towards 0.12 eV/Å. Atoms tagged 0 stayed where the potentials put them, and those tagged 2 moved as one body. A threshold shift is the vacuum step of a blank, which is the same stack with a layer of HfO₂, less this stack's. The learned potential is poor for open 4f shells, so it melted Y in place of Gd, and only the DFT relaxation tells the two apart. There Gd is trivalent, with its 4f electrons held in the core, so their levels are left out of the gap. Our DFT code has no PAW file of Eu, Gd or Yb with 4f in the core, so VASP calculated these cells. The undoped ones are our DFT code's.", "check_against_measurements": "This method missed its check: for six elements, differences between mean shifts were 0.32 V off, where 0.25 was allowed and predicting no change gives 0.44. That supports a large change's direction, and not its size. The other quantities are unchecked. Measured with Al alone, in other stacks: +40 mV for each 10¹⁴/cm² (Suarez-Segovia et al., IEEE Electron Device Letters), and +0.12 V for 0.56 nm of its oxide (Zheng et al., IEEE Transactions on Electron Devices, 2022). Measured with Gd alone, in other stacks: about −0.35 V from a cap of unknown dose, though +0.11 V without the gate's silicon overlayer (Caraveo-Frescas et al., Applied Physics Letters, 2012).", "limits": "There is no silicon channel, gate metal or fixed charge, and the layer was put at the interface by hand. The potentials have no explicit long-range electrostatics. PET-MAD's energies favour large dipoles more than r²SCAN's do, so it probably exaggerates differences between layers. The slab's free faces can set its gap. The melt's height is fixed by an assumed volume for each oxide, which the added thickness mostly repeats.", "note": "This is one small glass. Its step scatters from glass to glass by 0.6 to 1.2 V, depending on the layer, so only the mean of many is a prediction. A state's shares are of its weight inside VASP's PAW spheres, and another division would give other shares.", "zero_of_the_shifts": "The blank only adds HfO₂ to HfO₂, which should shift nothing, yet its vacuum step lies 0.26 ± 0.05 V from that of the stack with no layer, for an unknown cause. So the zero of these shifts is unsure by about that much, and those from the blank were mostly more negative than the measured ones. This layer's mean shift is negative from the blank and positive from the stack with no layer, so the calculation doesn't show which way it moves a threshold.", "threshold_shift_of_all_cells_V": {"mean": -0.094, "standard_error": 0.076, "cells": 127, "mean_from_the_stack_with_no_layer": 0.171}, "r2SCAN": {"vacuum_step_hafnia_less_silica_eV": -1.818, "slab_gap_eV": 4.193, "highest_filled_state_shares": {"O": 0.97, "Si": 0.01, "Hf": 0.01, "Al": 0.0, "Gd": 0.01}, "lowest_empty_state_shares": {"O": 0.14, "Si": 0.0, "Hf": 0.86, "Al": 0.0, "Gd": 0.0}, "threshold_shift_V": 1.051, "largest_force_left_eV_per_angstrom": 0.181, "dopants": {"Al": {"effective_coordination_number": 3.96, "oxygen_bond_angstrom": 1.769, "share_of_its_oxygens_on_Si": 0.38, "share_of_its_oxygens_on_Hf": 0.48}, "Gd": {"effective_coordination_number": 5.37, "oxygen_bond_angstrom": 2.25, "share_of_its_oxygens_on_Si": 0.27, "share_of_its_oxygens_on_Hf": 0.55}}, "Si_O_Si_bridges": 42, "oxygens_on_one_Si": 12, "O_O_bonds": 0}, "structure_from_the_learned_potentials": {"cell_angstrom": [10.5, 10.5, 29.0], "elements": "O Si Si O O Si Si O O Si O O O O O O Si Si O O O O O Si O O O O O Si O O Si Si Si O O O O O Si O Si O O Si O Si O O O O O O Si Si Si O Si O Si O O O O O Si Si Si O O O O O Hf O O O O O Hf O Hf O Hf O O O O Hf O O O O O Hf O Hf Hf O Hf O O Hf Hf O O O O Hf O O Hf O O Hf Hf O Hf Hf O Hf Hf O O O Hf O O O O Hf O Hf O O Hf Hf O O O O O O O Al O O Al O Al Al O Al O O O O O O Gd Al O Gd", "tags": "10001001011011011111001100001111101001110010110010011001110010110010011122221221212122121122222112222121121211221221121211111121211221122211111111111111111111111111", "positions_angstrom": [[1.79, 2.882, 10.991], [0.858, 0.258, 6.732], [0.683, 7.931, 6.384], [0.767, 7.976, 8.014], [9.074, 3.739, 13.54], [5.648, 7.048, 6.638], [1.409, 3.101, 6.797], [4.259, 6.658, 13.289], [6.904, 7.275, 5.586], [3.371, 0.391, 11.333], [8.873, 0.412, 11.945], [8.52, 2.298, 8.259], [4.237, 9.557, 11.023], [6.435, 10.232, 12.175], [2.857, 6.079, 8.104], [1.946, 10.27, 11.847], [1.472, 7.044, 10.847], [7.37, 1.033, 12.032], [10.459, 6.808, 10.42], [1.993, 8.327, 10.0], [10.346, 3.455, 6.539], [1.143, 9.414, 5.85], [3.924, 1.229, 12.564], [9.499, 9.512, 11.515], [4.306, 6.373, 5.983], [8.108, 4.556, 7.038], [7.948, 8.412, 7.671], [8.141, 2.042, 5.786], [8.495, 8.27, 11.188], [7.935, 2.823, 9.742], [8.58, 5.746, 11.895], [2.24, 5.588, 10.644], [5.175, 6.4, 11.869], [8.178, 8.204, 6.05], [5.797, 9.212, 11.132], [1.36, 10.481, 8.255], [1.685, 6.778, 5.856], [3.308, 1.209, 9.901], [6.439, 9.391, 9.663], [1.834, 7.482, 12.352], [8.206, 0.493, 6.34], [6.148, 6.028, 7.787], [9.426, 4.36, 12.102], [6.993, 0.261, 7.435], [9.698, 5.259, 16.082], [1.555, 9.032, 12.804], [1.627, 2.932, 8.384], [8.802, 3.104, 6.863], [10.245, 9.699, 10.081], [5.395, 8.51, 7.368], [6.852, 3.969, 9.289], [9.074, 3.43, 10.777], [4.557, 6.298, 10.325], [9.749, 0.4, 6.854], [2.838, 5.842, 6.51], [2.613, 2.66, 9.655], [8.861, 6.767, 10.683], [5.9, 5.055, 12.265], [6.639, 9.308, 8.103], [1.596, 1.596, 6.164], [0.813, 5.637, 16.195], [2.412, 4.269, 6.224], [6.031, 7.746, 11.736], [7.127, 1.702, 10.557], [9.667, 7.594, 5.861], [8.064, 9.692, 5.345], [3.468, 5.446, 9.498], [0.899, 9.18, 9.105], [7.376, 5.182, 8.355], [8.237, 6.194, 9.302], [0.444, 4.822, 12.339], [3.745, 3.86, 9.436], [4.431, 6.579, 21.844], [4.1, 8.329, 23.654], [2.952, 10.079, 23.229], [6.909, 4.829, 23.608], [8.491, 9.93, 17.872], [9.354, 8.332, 23.652], [6.952, 10.083, 21.649], [0.378, 3.225, 18.023], [0.288, 1.33, 22.122], [8.259, 4.854, 19.913], [5.545, 4.829, 22.13], [8.562, 6.653, 18.097], [2.955, 3.079, 23.226], [1.657, 4.835, 23.605], [2.969, 0.068, 17.822], [6.958, 6.573, 21.647], [5.002, 2.484, 14.895], [7.073, 10.118, 19.503], [4.428, 3.079, 21.836], [4.426, 10.082, 21.844], [9.679, 6.583, 21.839], [1.656, 1.33, 23.595], [9.353, 4.835, 23.655], [1.84, 10.095, 19.442], [0.749, 6.248, 17.791], [8.208, 6.58, 23.232], [5.543, 1.332, 22.133], [9.351, 1.325, 23.65], [8.206, 3.08, 23.237], [5.78, 1.374, 20.008], [1.703, 3.083, 21.642], [1.745, 2.952, 19.507], [4.603, 4.908, 17.921], [6.958, 3.08, 21.65], [3.085, 8.188, 19.207], [9.679, 3.084, 21.846], [0.604, 1.244, 19.894], [9.082, 1.456, 17.469], [9.672, 10.08, 21.834], [6.912, 8.329, 23.6], [9.603, 4.836, 18.442], [1.703, 10.077, 21.641], [1.707, 6.579, 21.642], [7.069, 3.149, 19.5], [7.02, 6.648, 19.564], [4.097, 1.334, 23.654], [3.317, 7.258, 15.03], [2.955, 6.578, 23.23], [3.111, 1.364, 19.937], [4.405, 1.363, 18.429], [1.886, 6.604, 19.562], [5.743, 8.335, 19.979], [0.559, 4.852, 20.011], [0.689, 9.448, 17.831], [0.294, 4.834, 22.127], [3.06, 5.044, 19.149], [1.659, 8.332, 23.599], [7.812, 1.497, 16.032], [0.524, 8.233, 19.991], [8.206, 10.079, 23.231], [6.909, 1.334, 23.609], [9.588, 8.37, 18.454], [2.438, 1.634, 15.221], [4.099, 4.825, 23.649], [0.292, 8.333, 22.124], [5.541, 8.331, 22.13], [4.137, 5.597, 16.018], [5.556, 3.107, 18.031], [5.749, 4.892, 19.887], [8.248, 8.417, 19.923], [5.528, 6.737, 18.072], [2.925, 2.779, 17.767], [10.431, 9.103, 12.799], [3.54, 2.142, 13.969], [6.994, 4.095, 15.262], [5.51, 10.053, 18.154], [1.579, 2.645, 16.482], [2.348, 9.073, 14.216], [1.983, 4.176, 12.075], [8.636, 4.422, 15.005], [8.316, 3.409, 17.834], [4.641, 8.405, 18.212], [0.318, 1.303, 16.462], [3.144, 3.799, 13.321], [1.399, 6.853, 15.351], [3.857, 8.372, 16.518], [7.11, 1.975, 13.26], [1.577, 4.288, 15.889], [5.089, 4.616, 14.178], [6.75, 2.285, 14.917], [8.182, 1.4, 19.394], [1.825, 10.177, 16.059]]}, "structure_after_r2SCAN": {"cell_angstrom": [10.5, 10.5, 29.0], "elements": "O Si Si O O Si Si O O Si O O O O O O Si Si O O O O O Si O O O O O Si O O Si Si Si O O O O O Si O Si O O Si O Si O O O O O O Si Si Si O Si O Si O O O O O Si Si Si O O O O O Hf O O O O O Hf O Hf O Hf O O O O Hf O O O O O Hf O Hf Hf O Hf O O Hf Hf O O O O Hf O O Hf O O Hf Hf O Hf Hf O Hf Hf O O O Hf O O O O Hf O Hf O O Hf Hf O O O O O O O Al O O Al O Al Al O Al O O O O O O Gd Al O Gd", "tags": "10001001011011011111001100001111101001110010110010011001110010110010011122221221212122121122222112222121121211221221121211111121211221122211111111111111111111111111", "positions_angstrom": [[1.734, 2.843, 10.95], [0.858, 0.258, 6.732], [0.683, 7.931, 6.384], [0.767, 7.976, 8.014], [8.933, 3.717, 13.469], [5.648, 7.048, 6.638], [1.409, 3.101, 6.797], [4.061, 6.792, 13.282], [6.904, 7.275, 5.586], [3.318, 0.402, 11.262], [8.755, 0.462, 11.858], [8.52, 2.298, 8.259], [4.175, 9.554, 10.993], [6.347, 10.239, 12.165], [2.857, 6.079, 8.104], [1.835, 10.301, 11.628], [1.394, 7.042, 10.849], [7.242, 1.06, 11.986], [10.386, 6.825, 10.426], [1.968, 8.292, 9.995], [10.346, 3.455, 6.539], [1.143, 9.414, 5.85], [3.755, 1.208, 12.556], [9.393, 9.562, 11.446], [4.306, 6.373, 5.983], [8.108, 4.556, 7.038], [7.948, 8.412, 7.671], [8.141, 2.042, 5.786], [8.418, 8.285, 11.183], [7.892, 2.795, 9.715], [8.457, 5.74, 11.854], [2.163, 5.588, 10.645], [5.036, 6.468, 11.93], [8.178, 8.204, 6.05], [5.735, 9.208, 11.118], [1.36, 10.481, 8.255], [1.685, 6.778, 5.856], [3.356, 1.242, 9.85], [6.417, 9.379, 9.665], [1.692, 7.543, 12.355], [8.206, 0.493, 6.34], [6.148, 6.028, 7.787], [9.311, 4.352, 12.047], [6.993, 0.261, 7.435], [9.144, 5.57, 15.835], [1.443, 9.141, 12.674], [1.627, 2.932, 8.384], [8.802, 3.104, 6.863], [10.187, 9.676, 10.033], [5.395, 8.51, 7.368], [6.852, 3.969, 9.289], [9.023, 3.395, 10.746], [4.466, 6.352, 10.364], [9.749, 0.4, 6.854], [2.838, 5.842, 6.51], [2.613, 2.669, 9.64], [8.789, 6.786, 10.673], [5.724, 5.117, 12.371], [6.639, 9.308, 8.103], [1.596, 1.596, 6.164], [0.263, 5.93, 15.972], [2.412, 4.269, 6.224], [5.962, 7.761, 11.763], [7.017, 1.703, 10.501], [9.667, 7.594, 5.861], [8.064, 9.692, 5.345], [3.425, 5.473, 9.516], [0.899, 9.18, 9.105], [7.376, 5.182, 8.355], [8.22, 6.211, 9.28], [0.317, 4.833, 12.267], [3.724, 3.892, 9.48], [3.668, 6.833, 21.578], [3.338, 8.582, 23.389], [2.19, 10.333, 22.963], [6.147, 5.083, 23.343], [7.82, 10.165, 17.759], [8.592, 8.586, 23.386], [6.19, 10.336, 21.383], [-0.16, 3.567, 17.769], [-0.474, 1.583, 21.856], [7.523, 5.105, 19.614], [4.783, 5.082, 21.864], [7.888, 6.882, 17.849], [2.193, 3.332, 22.96], [0.895, 5.088, 23.339], [2.277, 0.322, 17.584], [6.196, 6.827, 21.381], [4.681, 2.455, 14.871], [6.374, 10.351, 19.278], [3.666, 3.333, 21.57], [3.664, 10.336, 21.578], [8.917, 6.836, 21.573], [0.894, 1.583, 23.329], [8.591, 5.088, 23.389], [1.12, 10.385, 19.183], [0.132, 6.519, 17.567], [7.446, 6.833, 22.966], [4.781, 1.585, 21.868], [8.589, 1.579, 23.384], [7.444, 3.334, 22.971], [5.053, 1.615, 19.761], [0.94, 3.337, 21.377], [1.112, 3.268, 19.259], [3.882, 5.049, 17.846], [6.196, 3.334, 21.385], [2.36, 8.46, 19.016], [8.916, 3.337, 21.581], [-0.135, 1.526, 19.568], [8.626, 1.619, 17.423], [8.91, 10.333, 21.568], [6.15, 8.583, 23.335], [8.942, 5.086, 18.179], [0.94, 10.33, 21.376], [0.945, 6.833, 21.376], [6.423, 3.351, 19.268], [6.337, 6.857, 19.325], [3.335, 1.588, 23.389], [2.897, 7.42, 14.902], [2.193, 6.832, 22.964], [2.391, 1.636, 19.653], [3.745, 1.594, 18.168], [1.181, 6.871, 19.341], [5.005, 8.587, 19.742], [-0.208, 5.14, 19.774], [-0.065, 9.766, 17.607], [-0.469, 5.087, 21.862], [2.306, 5.24, 19.057], [0.897, 8.585, 23.333], [7.409, 1.517, 15.975], [-0.204, 8.484, 19.748], [7.444, 10.332, 22.965], [6.147, 1.587, 23.344], [8.878, 8.589, 18.247], [1.982, 1.837, 15.05], [3.337, 5.079, 23.384], [-0.47, 8.587, 21.858], [4.779, 8.584, 21.864], [3.574, 5.731, 15.93], [4.958, 3.328, 17.799], [5.018, 5.072, 19.692], [7.507, 8.605, 19.692], [4.819, 6.904, 17.949], [2.383, 3.125, 17.534], [10.329, 9.233, 12.752], [3.258, 2.164, 13.893], [6.703, 4.085, 15.123], [4.82, 10.292, 17.938], [1.055, 2.921, 16.217], [2.208, 9.294, 14.077], [1.837, 4.178, 11.984], [8.289, 4.513, 14.781], [7.794, 3.529, 17.692], [3.98, 8.61, 18.101], [-0.202, 1.614, 16.258], [2.947, 3.822, 13.255], [0.927, 7.155, 15.184], [3.29, 8.508, 16.418], [6.93, 2.0, 13.201], [0.993, 4.564, 15.622], [4.752, 4.699, 14.248], [6.421, 2.294, 14.818], [7.49, 1.605, 19.273], [1.179, 10.366, 15.8]]}, "run_times": ["melt and quench of 2 cells with the learned potential PET-MAD, 64 runs (164 atoms): 2,095 to 5,584 s each on 4 vCPUs (AMD EPYC, Intel Xeon).", "r²SCAN relaxation in VASP, 128 runs (164 atoms): 663 to 18,390 s each on 16 vCPUs (AMD EPYC, Intel Xeon).", "HSE06 single point in VASP, 4 runs (164 atoms): 1,049 to 1,639 s each on 16 vCPUs (AMD EPYC, Intel Xeon)."]}